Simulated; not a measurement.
{"formula": "NaPu2F7", "space_group": "R-3m", "property": "Bader charges", "method": {"name": "r²SCAN+U (U = 1 eV on Pu), with Bader's analysis of the density", "program": "our DFT code", "known_error": "In our tests on over 100 crystals, our DFT code's and VASP's mean charges of an element differed by 0.01 e in the median, and by about 0.3 e at most, in perchlorates, where our DFT code's match a calculation with all the electrons."}, "notes": ["A Bader charge is not an oxidation state: in a salt it's usually smaller, and in an alloy it also counts how the atoms share the space.", "Our own script averages the atoms' charges, and gives any maximum of the density on a bond between two like atoms of a non-metal or metalloid to those atoms.", "The values leave out spin–orbit coupling.", "The remaining notes are on the crystal's structure and ground state.", "With spin–orbit coupling a gap in r²SCAN+U is usually too narrow, so it needn't be nearer the real one than the gap without.", "r²SCAN+U can choose the wrong magnetic order, or give one to a crystal that really has none."], "caution": "The crystal's structure or ground state is in some doubt; see the notes after the results.", "values": {"mean_charges_e": {"Na": 0.92, "Pu": 2.34, "F": -0.8}, "mean_basin_volumes_Å3": {"Na": 9.0, "Pu": 17.9, "F": 15.8}}, "structure": {"cell": {"a": 4.125, "c": 32.248}, "sites": [["Na", "3a", 0, 0, 0], ["Pu", "6c", 0, 0, 0.4288], ["F", "3b", 0, 0, 0.5], ["F", "6c", 0, 0, 0.0775], ["F", "6c", 0, 0, 0.224], ["F", "6c", 0, 0, 0.3602]], "relaxed_in": "r²SCAN+U (U = 1 eV on Pu)", "starting_structure": "a calculated one from the Alexandria database"}, "ground_state": {"method": "r²SCAN+U", "program": "our DFT code", "energy_above_hull_meV_per_atom": 64, "magnetic_order": "antiferromagnetic"}, "notes_on_the_results": {"notes": ["The remaining notes are on the crystal's structure and ground state.", "The ground state's moments on plutonium are the spins alone, without the orbital moments that spin–orbit coupling brings. The real moments on plutonium, and their order, may be quite different, or they may vanish."]}, "run_times": {"this_property": ["Our DFT code, r²SCAN+U single point with Bader charges (20 atoms, 196 k-points, spin-polarised): 53 s on 16 vCPUs (Intel Xeon)."]}}